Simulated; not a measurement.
{"formula": "InTi2Br8", "space_group": "C2/m", "property": "effective masses", "method": {"name": "r²SCAN+U+rVV10 without spin–orbit coupling or phonons, as the bare bands' conductivity masses, averaged over each edge's carriers at 300 K", "program": "The DFT code and BoltzTraP2 26.3.1", "known_error": "We have no test on magnets, whose masses depend strongly on the functional and the U."}, "notes": ["A carrier's mass is the harmonic mean over directions.", "The distance to the next band is the least at one k-point, among the states within 0.1 eV of the edge.", "Spin–orbit coupling on its heavy atoms can change the masses markedly.", "The moments are held in their order, which a real crystal may have lost at 300 K. Another order, even of nearly the same energy, can halve or double a heavy mass.", "These masses can depend strongly on the U, and with the same U two codes differed by a quarter in one of our tests. Real carriers in such a crystal may hop as small polarons, which are left out.", "The remaining notes are on the crystal's structure and ground state.", "In our tests on five chlorides and bromides, the gap in r²SCAN with a U was up to 1.5 eV too narrow.", "r²SCAN+U+rVV10 can choose the wrong magnetic order, or give one to a crystal that really has none.", "A U can give moments to a compound with one d electron that really has none, as it does the metal SrVO₃, and VO₂, whose ions really pair."], "caution": "The crystal's structure or ground state is in some doubt; see the notes after the results.", "structure": {"cell": {"a": 14.006, "b": 7.996, "c": 6.843, "beta": 96.22}, "sites": [["In", "2a", 0, 0, 0], ["Ti", "4i", 0.1961, 0, 0.6296], ["Br", "4i", 0.1823, 0, 0.275], ["Br", "4i", 0.3571, 0, 0.7749], ["Br", "8j", 0.1004, 0.224, 0.7538]], "relaxed_in": "r²SCAN+U+rVV10 (U = 1.4 eV on Ti)", "starting_structure": "a calculated one from the Alexandria database"}, "values": {"electron_mass_mₑ": 2.9, "electron_masses_by_direction_mₑ": {"at 21° from [10−1]": 1.5, "along b": 3.2, "at 18° from [101]": 15}, "electron_density_of_states_mass_mₑ": 3.5, "effective_density_of_conduction_states_at_300_K_per_cm3": 1.6e+20, "distance_to_the_next_conduction_band_of_its_spin_eV": 0.5, "hole_mass_mₑ": 2.5, "hole_masses_by_direction_mₑ": {"at 19° from c": 1.0, "at 19° from the normal to the bc plane": 7.9, "along b": 8.5}, "hole_density_of_states_mass_mₑ": 6.6, "effective_density_of_valence_states_at_300_K_per_cm3": 4.2e+20, "distance_to_the_next_valence_band_of_its_spin_eV": 0.33}, "ground_state": {"method": "r²SCAN+U+rVV10", "program": "dft", "energy_above_hull_meV_per_atom": 176, "magnetic_order": "antiferromagnetic"}, "notes_on_the_results": {"notes": ["The magnetic cell is twice as large as the crystal's primitive cell. That folds the bands, so the next band can be the same one, brought from another wavevector.", "The remaining notes are on the crystal's structure and ground state.", "The crystal's relaxation moved far from the starting structure."]}, "run_times": {"this_property": ["r²SCAN+U+rVV10 single point with band energies, 6 runs (22 atoms, 48 k-points, spin-polarised): from 14 s (bands at 1 k-point) to 2.7 min (bands at 320 k-points) on 16 vCPUs, summing to 6.8 min.", "BoltzTraP2, band interpolation and Boltzmann transport (22 atoms, 6 bands, 422 irreducible k-points): 5 s on 4 vCPUs (Intel Xeon).", "Together these used 1.8 vCPU-hours."]}}